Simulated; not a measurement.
{"formula": "Sr2CaUN4", "space_group": "P2/m", "property": "spin–orbit splittings at the band edges", "method": {"name": "r²SCAN with spin–orbit coupling", "program": "dft", "known_error": "In our tests on 11 semiconductors with no atom heavier than tellurium, r²SCAN's split-off energies were typically 5% under the measured ones (in Carrier and Wei, arXiv:cond-mat/0403409), while its gaps are usually too narrow, and its spin splittings have had only one test against measurement (Sakano et al., arXiv:1205.3005)."}, "notes": ["The bands, and so the gap, were made self-consistent with spin–orbit coupling, with no atom moved.", "The crystal has an inversion, which with time reversal keeps every level twofold, so no band's spins are split.", "Coordinates of k are in the reciprocal axes of the conventional cell.", "The remaining notes are on the crystal's structure and ground state.", "In our tests against measurement, r²SCAN bound U₂N₃ too strongly, by 0.12 to 0.15 eV per atom, though it had UN's formation energy right.", "The gap in r²SCAN is typically 20 to 30% too narrow, by our tests.", "With spin–orbit coupling a gap in r²SCAN is usually too narrow, so it needn't be nearer the real one than the gap without."], "values": {"r²SCAN_gap_without_the_coupling_eV": 1.26, "r²SCAN_gap_with_the_coupling_eV": 1.1, "valence_top_at": "Γ", "conduction_bottom_at": "zone-boundary point k = (0.5, 0.5, 0)", "valence_spin_splitting_meV": 0, "valence_spin_splitting_coefficient_α_eV_Å": 0, "conduction_spin_splitting_meV": 0, "conduction_spin_splitting_coefficient_α_eV_Å": 0}, "structure": {"cell": {"a": 6.061, "b": 3.627, "c": 6.25, "beta": 108.7}, "sites": [["Sr", "1a", 0, 0, 0], ["Sr", "1e", 0.5, 0.5, 0], ["Ca", "1f", 0, 0.5, 0.5], ["U", "1g", 0.5, 0, 0.5], ["N", "2m", 0.288, 0, 0.699], ["N", "2n", 0.2802, 0.5, 0.29]], "relaxed_in": "r²SCAN", "starting_structure": "a calculated one from the Alexandria database"}, "ground_state": {"method": "r²SCAN", "program": "dft", "energy_above_hull_meV_per_atom": 24, "magnetic_order": "none"}, "notes_on_the_results": {"notes": ["Without the coupling, the conduction edge at the zone-boundary point k = (0, 0, 0.5) has three levels within 470 meV. With it, the second pair of levels there lies 512 meV higher than the first, and the third 724 meV higher. The closest fit to one threefold level has a split-off energy of 462 meV. That doesn't count as a value, since they may be unrelated f levels of U.", "Without the coupling, the valence edge isn't a threefold level that lies clear of the other bands, so it gets no split-off energy."]}, "run_times": {"this_property": ["r²SCAN+SOC single point with band energies (8 atoms, 80 k-points, with a search for the band edges over many further k-points): 12 s on 16 vCPUs (Intel Xeon)."]}}